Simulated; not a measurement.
{"formula": "Sc2GeTe4", "space_group": "C2/m", "property": "Seebeck coefficient against doping and temperature", "of": {"carriers": "electrons"}, "method": {"name": "Boltzmann equation at a constant relaxation time, on HSE06's bands with spin–orbit coupling, as our own script fitted them to its levels and r²SCAN's", "program": "The DFT code and BoltzTraP2 26.3.1", "known_error": "In our tests on 16 doped crystals with gaps under 1 eV in r²SCAN, it missed 66 measured coefficients by 20 μV/K in the median, and nine in ten by under 70."}, "notes": ["Each mass is that of one parabolic band with as many electrons and the same conductivity or Seebeck coefficient. Those are of the electrons alone, and count the undoped crystal's own among them.", "The values without an axis are for grains of all orientations side by side. In so low a symmetry the axes are the conductivity's principal ones, which are found anew at each doping and temperature.", "While one sign of carrier conducts, the coefficient depends on how the relaxation time changes with energy, and not on its length. The second set of values has scattering in proportion to the density of states, which in doped crystals missed measurements by more, nearly always falling short, and sometimes had the wrong sign.", "The highest power factor is sought among the dopings of 10¹⁷ to 10²¹ per cm³ that give the coefficient the carriers' own sign, and leave the Fermi level within 0.5 eV of the gap.", "Doping only moves the Fermi level in the static crystal's bands, which is crude at 10²¹ per cm³. Phonon drag and polarons are left out, and whether the crystal can be so doped or so heated isn't calculated.", "The remaining notes are on the crystal's structure and ground state.", "With spin–orbit coupling a gap in r²SCAN+rVV10 is usually too narrow, so it needn't be nearer the real one than the gap without."], "caution": "Some of these results are doubtful; see the notes after them.", "structure": {"cell": {"a": 15.418, "b": 4.139, "c": 7.21, "beta": 116.27}, "sites": [["Sc", "4i", 0.2596, 0, 0.2782], ["Ge", "2a", 0, 0, 0], ["Te", "4i", 0.1211, 0, 0.4554], ["Te", "4i", 0.3653, 0, 0.0242]], "relaxed_in": "r²SCAN+rVV10", "starting_structure": "a calculated one from the Alexandria database"}, "values": {"net_doping_per_cm3": [1e+18, 1e+19, 1e+20, 1e+21], "seebeck_coefficient_microvolt_per_K": {"300 K": [-476, -286, -138, -31], "600 K": [-588, -401, -216, -64], "900 K": [-244, -431, -263, -94]}, "seebeck_coefficient_with_scattering_by_density_of_states_microvolt_per_K": {"300 K": [-387, -195, -59, -13], "600 K": [-494, -311, -141, -33], "900 K": [-127, -349, -196, -52]}, "seebeck_coefficient_by_axis_microvolt_per_K": {"best conducting": {"300 K": [-460, -269, -125, -28], "600 K": [-579, -387, -206, -60], "900 K": [-302, -437, -255, -88]}, "second": {"300 K": [-492, -302, -151, -34], "600 K": [-600, -413, -225, -67], "900 K": [-220, -436, -269, -96]}, "third": {"300 K": [-494, -304, -146, -31], "600 K": [-587, -409, -220, -66], "900 K": [-206, -414, -266, -101]}}, "conductivity_over_relaxation_time_1e18_per_ohm_m_s": {"300 K": [0.086, 0.84, 7.4, 53], "600 K": [0.072, 0.7, 6.6, 51], "900 K": [0.2, 0.65, 6.0, 48]}, "conductivity_over_relaxation_time_by_axis_1e18_per_ohm_m_s": {"best conducting": {"300 K": [0.13, 1.3, 9.9, 65], "600 K": [0.094, 0.92, 8.4, 61], "900 K": [0.2, 0.79, 7.3, 56]}, "second": {"300 K": [0.072, 0.72, 7.0, 56], "600 K": [0.068, 0.67, 6.5, 53], "900 K": [0.2, 0.64, 6.0, 50]}, "third": {"300 K": [0.056, 0.56, 5.4, 39], "600 K": [0.053, 0.52, 4.9, 37], "900 K": [0.19, 0.5, 4.5, 36]}}, "undoped_seebeck_coefficient_microvolt_per_K": {"300 K": -322, "600 K": -168, "900 K": -115}, "undoped_seebeck_coefficient_with_scattering_by_density_of_states_microvolt_per_K": {"300 K": -135, "600 K": -10, "900 K": -8}, "undoped_seebeck_coefficient_by_axis_microvolt_per_K": {"best conducting": {"300 K": -181, "600 K": 65, "900 K": 74}, "second": {"300 K": -415, "600 K": -179, "900 K": -83}, "third": {"300 K": -453, "600 K": -454, "900 K": -382}}, "undoped_conductivity_over_relaxation_time_1e18_per_ohm_m_s": {"300 K": 5.7e-06, "600 K": 0.011, "900 K": 0.18}, "undoped_conductivity_over_relaxation_time_by_axis_1e18_per_ohm_m_s": {"best conducting": {"300 K": 7.6e-06, "600 K": 0.013, "900 K": 0.2}, "second": {"300 K": 5.2e-06, "600 K": 0.01, "900 K": 0.19}, "third": {"300 K": 4.5e-06, "600 K": 0.01, "900 K": 0.16}}, "undoped_carriers_of_each_sign_per_cm3": {"300 K": 41000000000000.0, "600 K": 9.3e+16, "900 K": 1.7e+18}, "fermi_level_above_the_conduction_band_bottom_eV": {"300 K": [-0.07, -0.01, 0.08, 0.28], "600 K": [-0.22, -0.1, 0.04, 0.27], "900 K": [-0.32, -0.21, -0.02, 0.26]}, "conductivity_mass_in_electron_masses": {"300 K": [0.33, 0.33, 0.38, 0.53], "600 K": [0.4, 0.4, 0.42, 0.56], "900 K": [0.46, 0.46, 0.47, 0.59]}, "seebeck_mass_in_electron_masses": {"300 K": [0.88, 0.91, 1.2, 1.0], "600 K": [1.1, 1.1, 1.2, 1.1], "900 K": [1.2, 1.2, 1.2, 1.1]}, "highest_power_factor_over_relaxation_time_1e10_W_per_m_K2_s": {"300 K": 15, "600 K": 35, "900 K": 53}, "doping_at_that_power_factor_per_cm3": {"300 K": 2e+20, "600 K": 2e+20, "900 K": 4e+20}, "seebeck_coefficient_at_that_power_factor_microvolt_per_K": {"300 K": -115, "600 K": -152, "900 K": -164}, "gap_of_these_bands_eV": 0.66}, "ground_state": {"method": "r²SCAN+rVV10", "program": "dft", "energy_above_hull_meV_per_atom": 52, "magnetic_order": "none"}, "notes_on_the_results": {"notes": ["The bands are r²SCAN's, corrected by a fit to HSE06's own levels at 50 k-points. Near the edges the fit misses a point that is left out of it by about 3 meV, on average.", "The bands have a gap of 0.66 eV, against a gap of 0.35 eV in r²SCAN with spin–orbit coupling. HSE06 was made self-consistent on a thin k-mesh, which can widen a narrow gap by about 0.05 eV.", "Within 0.3 eV of their bottom, the conduction bands have minima at the zone-boundary point k = (0.5, 0.5, −0.5) (2 valleys) and at a point near k = (0.48, 0, −0.23) (2 valleys, 0.07 eV higher). Here k is in the reciprocal axes of the conventional cell. Valleys with a barrier of under 15 meV between them count as one. Where two bands cross, the interpolation can make the crossing look like a valley.", "The sums count the calculated bands' states within 1.2 eV of the band edges, with BoltzTraP2's limit on the Fermi function's argument (fd._FD_XMAX) set to 60. For the second set, our script finds the mean squared velocity at each energy in bins of 0.005 meV, on up to eight randomly shifted k-meshes.", "BoltzTraP2 interpolated the bands from 531 k-points that symmetry leaves distinct, and misses further points near the edges by about 1 meV. As a check, the sums were repeated with those further points in the interpolation, with other random shifts. That changes the given tables of Seebeck coefficients and conductivities by 1% or less, with a coefficient's size taken as at least 86 μV/K and at most 500.", "The undoped crystal's own electrons and holes change the coefficient by 10 μV/K or more up to 10¹⁹ per cm³ at 900 K, and the second set's often at heavier doping and lower temperature too. Those values hang on the gap, and on giving electrons and holes the same relaxation time.", "The undoped values hang on the gap, and the coefficient above all on the assumption that electrons and holes have the same relaxation time. At 300 and 600 K they hold only for a perfect crystal, since a real one's defects can outnumber so few carriers.", "The remaining notes are on the crystal's structure and ground state.", "In r²SCAN+rVV10, a gap as narrow as this crystal's is often half the real one, or less."]}, "run_times": {"this_property": ["r²SCAN single point, 2 runs (7 atoms): 8 s (48 k-points) and 14 s (200 k-points) on 4 vCPUs.", "r²SCAN single point with band energies, 3 runs (7 atoms, 135 k-points): from 15 s (bands at 205 k-points) to 39 s (bands at 52 k-points) on 4 vCPUs, summing to 74 s.", "r²SCAN+SOC single point with band energies, 8 runs (7 atoms, 96 k-points): from 8 s (bands at 8 k-points) to 30 s (bands at 134 k-points) on 16 vCPUs (AMD EPYC), summing to 2.3 min.", "Gaussian-process model of a hybrid's correction to the bands, 3 runs: 1 to 2 s each on 4 vCPUs (Intel Xeon), summing to 4 s.", "HSE06+SOC single point with band energies, 2 runs (7 atoms, 16 k-points, light settings): 86 s (bands at 19 k-points) and 89 s (bands at 24 k-points) on 16 vCPUs (AMD EPYC).", "BoltzTraP2, band interpolation and Boltzmann transport, 2 runs (7 atoms, 6 bands): 10 s (567 irreducible k-points) and 13 s (531 irreducible k-points) on 4 vCPUs (AMD EPYC).", "BoltzTraP2, band interpolation and search for valleys (7 atoms, 6 bands, 531 irreducible k-points): 4 s on 4 vCPUs (Intel Xeon).", "Together these used 92 vCPU-minutes."]}}